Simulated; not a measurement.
{"formula": "K2MnV2O7", "space_group": "P-42_1m", "property": "relaxed structure and formation energy", "method": {"name": "r²SCAN+U (U = 1.7 eV on Mn and 1 eV on V)", "program": "dft", "known_error": "On oxides and halides with a U in our tests, it missed measured formation enthalpies by 0.03 eV per atom and volumes by 1% on average. Its competing phases and elements may have used any of our builds. Put on one zero, their energies agreed within 0.13 meV per atom in nine of ten, but about one magnetic run in fifty ended in another state."}, "notes": ["A learned potential took the relaxation's first steps, and DFT finished it. No distortion of lower symmetry was looked for, except any that an order of spins or orbitals brings, so the crystal may be unstable against one.", "The energies of the metals with a U, and of O₂, F₂ and Cl₂, each have a shift that is fitted to measured formation enthalpies.", "A label such as O1 counts that element's sites, in the structure's order.", "The formation energy is relative to bcc K, Mn's fitted energy, V's fitted energy and O₂'s fitted energy.", "Our list of phases has no other structure of this formula, so none was compared.", "In our tests on oxides of divalent Mn or Ni, the gap in r²SCAN with a U was mostly too narrow, by up to 1.8 eV.", "r²SCAN+U can choose the wrong magnetic order, or give one to a crystal that really has none."], "values": {"formation_energy_eV_per_atom": -2.392, "energy_above_hull_meV_per_atom": 0, "band_gap_eV": 2.45, "gap_is_direct": false, "least_direct_gap_eV": 2.46, "density_g_per_cm3": 2.81, "volume_Å3_per_atom": 17.06, "magnetic_order": "antiferromagnetic", "kind_of_order_is_decided_in_this_method": true, "net_moment_μB_per_formula_unit": 0.0, "dimensions_of_bonding": 3, "is_polar": false, "nearest_neighbours_Å": {"V–O": 1.65, "Mn–O": 2.02, "K–O": 2.75}, "neighbours": {"K": "8 O at 2.75 to 3.11 Å", "Mn": "4 O at 2.02 Å [MnO₄ tetrahedron, angles 104 to 122°]", "V": "4 O (1 at 1.65, 2 at 1.71 and 1 at 1.80 Å) [VO₄ tetrahedron]", "O1": "2 V at 1.80 Å (143° apart) and 2 K at 2.75 Å", "O2": "1 V at 1.65 Å and 3 K (1 at 2.78 and 2 at 2.98 Å)", "O3": "1 V at 1.71 Å, 1 Mn at 2.02 Å (V–O–Mn 127°) and 2 K at 2.77 and 3.11 Å"}, "shortest_distances_of_other_pairs_Å": {"Mn–V": 3.34, "K–V": 3.4, "V–V": 3.42, "K–K": 3.92}, "lowest_mixture_of_other_formulas": [{"formula": "KMnVO4", "space_group": "R-3", "share_of_atoms": 0.583, "formation_energy_eV_per_atom": -2.356, "structure_is_from": "our own calculations"}, {"formula": "KVO3", "space_group": "Pbcm", "share_of_atoms": 0.417, "formation_energy_eV_per_atom": -2.426, "structure_is_from": "the Materials Project"}], "energy_above_that_mixture_meV_per_atom": -6}, "structure": {"cell": {"a": 8.607, "c": 5.527}, "sites": [["K", "4e", 0.1612, 0.6612, 0.4904], ["Mn", "2a", 0, 0, 0], ["V", "4e", 0.3597, 0.8597, 0.0566], ["O", "2c", 0, 0.5, 0.8401], ["O", "4e", 0.3549, 0.8549, 0.7582], ["O", "8f", 0.0877, 0.1852, 0.8215]], "relaxed_in": "r²SCAN+U (U = 1.7 eV on Mn and 1 eV on V)", "before_relaxation": {"source": "a calculated one from the Materials Project", "space_group": "P-42_1m", "cell": {"a": 8.761, "c": 5.676}, "sites": [["K", "4e", 0.1629, 0.6629, 0.4898], ["Mn", "2a", 0, 0, 0], ["V", "4e", 0.36, 0.86, 0.0568], ["O", "2c", 0, 0.5, 0.8386], ["O", "4e", 0.3555, 0.8555, 0.7604], ["O", "8f", 0.0879, 0.1847, 0.8232]]}}, "notes_on_the_results": {"notes": ["The hull is built from a list of measured and predicted phases of these elements, in the same method. Most of those were relaxed by a learned potential and then loosely by DFT, which in a few left the potential's cell as it was. Where a further search of such a phase's structure and magnetic order ended lower and lowers the hull, that result counts.", "Through its 4 O, Mn shares corners with 4 V. Through its 4 O, V shares corners with 2 Mn and 1 V (V–O–V 143°). That count leaves out K.", "The relaxed crystal is itself among the listed phases, one from the Materials Project, and the Materials Project or the COD lists a sample in its space group.", "Occupations of the d shells' natural orbitals, out of 1 for each spin, with U = 1.7 eV on Mn and 1 eV on V: Mn, majority 0.99 × 2, 0.98 × 2, 0.97 and minority 0.09, 0.06 × 2, 0.04, 0.03; V, 0.37, 0.35, 0.32, 0.30, 0.29 in both spins.", "The band gap is indirect, from A to R. The least direct gap lies at R."]}, "run_times": {"relaxation_and_ground_state": ["r²SCAN+U single point, 6 runs (24 atoms, spin-polarised): from 20 s (24 k-points) to 65 s (90 k-points) on 4 vCPUs (AMD EPYC), summing to 3.4 min.", "r²SCAN+U single point, 5 runs (spin-polarised): from 20 s (48 atoms, 12 k-points, light settings) to 35 s (24 atoms, 90 k-points) on 16 vCPUs (AMD EPYC), summing to 2.2 min.", "r²SCAN+U relaxation (24 atoms, 24 k-points, spin-polarised, 7 steps): 58 s on 4 vCPUs (Intel Xeon 6975P-C).", "r²SCAN+U single point with band energies (24 atoms, 90 k-points, bands at 27 k-points, spin-polarised): 24 s on 16 vCPUs (AMD EPYC).", "r²SCAN+U single point with band energies (24 atoms, 90 k-points, bands at 16 k-points, spin-polarised): 2.7 min on 4 vCPUs (AMD EPYC 7R13).", "Together these used 70 vCPU-minutes."]}}